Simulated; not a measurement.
{"formula": "Pt9Sn2Sb", "space_group": "P4/mmm", "property": "Bader charges", "method": {"name": "r²SCAN, with Bader's analysis of the density", "program": "our DFT code", "known_error": "In our tests on over 100 crystals, our DFT code's and VASP's mean charges of an element differed by 0.01 e in the median, and by about 0.3 e at most, in perchlorates, where our DFT code's match a calculation with all the electrons."}, "notes": ["Sites are numbered by element in the order of the structure's list, and are given only where an element's atoms differ by 0.05 e or more.", "A Bader charge is not an oxidation state: in a salt it's usually smaller, and in an alloy it also counts how the atoms share the space.", "Our own script averages the atoms' charges, and gives any maximum of the density on a bond between two like atoms of a non-metal or metalloid to those atoms.", "Electrons between the atoms, as in an electride, count as an atom's unless the density has a maximum there.", "The values leave out spin–orbit coupling."], "values": {"mean_charges_e": {"Pt": -0.39, "Sn": 1.24, "Sb": 1.06}, "charges_of_unlike_sites_e": {"Pt1": -0.36, "Pt2": -0.43, "Pt3": -0.41, "Pt4": -0.38}, "mean_basin_volumes_Å3": {"Pt": 17.2, "Sn": 13.6, "Sb": 15.1}}, "structure": {"cell": {"a": 4.037, "c": 12.087}, "sites": [["Pt", "1a", 0, 0, 0], ["Pt", "2e", 0, 0.5, 0.5], ["Pt", "2g", 0, 0, 0.3329], ["Pt", "4i", 0, 0.5, 0.1674], ["Sn", "2h", 0.5, 0.5, 0.3355], ["Sb", "1c", 0.5, 0.5, 0]], "relaxed_in": "r²SCAN", "starting_structure": "a calculated one from the Alexandria database"}, "ground_state": {"method": "r²SCAN", "program": "our DFT code", "energy_above_hull_meV_per_atom": 51, "magnetic_order": "none"}, "run_times": {"this_property": ["Our DFT code, r²SCAN single point with Bader charges (12 atoms, 432 k-points): 34 s on 4 vCPUs (AMD EPYC)."]}}